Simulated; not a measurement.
{"material": "amorphous SiO₂/largely crystalline HfO₂ with an oxide layer of 75% Ge and 25% In", "family": "dipole layers between amorphous silica and largely crystalline hafnia", "design": {"dopant": "In", "codopant": "Ge", "share": 75}, "added_cations_1e14_per_cm2": {"Ge": 5.44, "In": 1.81}, "method": "Learned potentials made this structure. NEP89 quenched the two films, and PET-MAD relaxed them, and then, with every mass set to 25 u, melted the middle of the stack at 5000 K, held it at 3200 K for 4.5 ps, cooled it to 1400 K in 9 ps and then to 100 K, and relaxed it. r²SCAN at 500 eV (PAW, Γ point, dipole correction) then relaxed it for up to 12 steps, towards 0.12 eV/Å. Atoms tagged 0 stayed where the potentials put them, and those tagged 2 moved as one body. The undoped stacks' and crystalline oxides' values were calculated beforehand in the DFT code, with the same PAW files. A threshold shift is the vacuum step of a blank, which is the same stack with a layer of HfO₂, less this stack's.", "check_against_measurements": "This method missed its check: for six elements, differences between mean shifts were 0.32 V off, where 0.25 was allowed and predicting no change gives 0.44. That supports a large change's direction, and not its size. The other quantities are unchecked. No measured shift was compared for Ge. No measured shift was compared for In.", "limits": "There is no silicon channel, gate metal or fixed charge, and the layer was put at the interface by hand. The potentials have no explicit long-range electrostatics. PET-MAD's energies favour large dipoles more than r²SCAN's do, so it probably exaggerates differences between layers. The slab's free faces can set its gap. The melt's height is fixed by an assumed volume for each oxide, which the added thickness mostly repeats.", "note": "This is one small glass. Its step scatters from glass to glass by 0.6 to 1.2 V, depending on the layer, so only the mean of many is a prediction. A state's shares are as the DFT code divides it among the atoms, and another division would give other shares.", "zero_of_the_shifts": "The blank only adds HfO₂ to HfO₂, which should shift nothing, yet its vacuum step lies 0.26 ± 0.05 V from that of the stack with no layer, for an unknown cause. So the zero of these shifts is unsure by about that much, and those from the blank were mostly more negative than the measured ones. This layer's mean shift is negative from the blank and positive from the stack with no layer, so the calculation doesn't show which way it moves a threshold.", "threshold_shift_of_all_cells_V": {"mean": -0.107, "standard_error": 0.071, "cells": 124, "mean_from_the_stack_with_no_layer": 0.168}, "r2SCAN": {"vacuum_step_hafnia_less_silica_eV": -0.504, "slab_gap_eV": 2.53, "highest_filled_state_shares": {"O": 0.95, "Si": 0.0, "Hf": 0.05, "Ge": 0.0, "In": 0.0}, "lowest_empty_state_shares": {"O": 0.49, "Si": 0.0, "Hf": 0.12, "Ge": 0.0, "In": 0.38}, "threshold_shift_V": -0.292, "largest_force_left_eV_per_angstrom": 0.072, "dopants": {"Ge": {"effective_coordination_number": 3.76, "oxygen_bond_angstrom": 1.774, "share_of_its_oxygens_on_Si": 0.38, "share_of_its_oxygens_on_Hf": 0.57}, "In": {"effective_coordination_number": 4.85, "oxygen_bond_angstrom": 2.176, "share_of_its_oxygens_on_Si": 0.3, "share_of_its_oxygens_on_Hf": 0.8}}, "Si_O_Si_bridges": 41, "oxygens_on_one_Si": 14, "O_O_bonds": 1}, "structure_from_the_learned_potentials": {"cell_angstrom": [10.5, 10.5, 29.0], "elements": "O Si O O Si O O O Si O O O Si Si O O Si O O Si Si Si O O O O O O O Si Si O O Si O Si Si O Si O O O O O O O Si O O Si O Si O Si O Si O O O Si O O O Si O O Si Si O O O O O O Hf O O Hf O Hf O Hf O O Hf O O O O O O Hf O O Hf Hf O O Hf O Hf O O O O O O Hf Hf Hf O Hf O Hf Hf O Hf O O O O Hf O O O Hf Hf O O Hf O O O Hf O O Hf O O O Hf O O O O O O O Ge O O O Ge In Ge O O In O O Ge O Ge Ge O O O", "tags": "11101001111001111000000001101101110011010000100011111010011010010000101122212222121121212211212111112211211111222112112211221221122212111222122111111111111111111111111", "positions_angstrom": [[0.053, 8.691, 12.857], [10.38, 9.754, 11.643], [5.972, 6.195, 9.108], [5.727, 4.44, 7.299], [2.965, 8.908, 15.099], [9.86, 3.636, 5.899], [4.069, 10.345, 7.637], [7.55, 7.705, 10.306], [1.913, 0.808, 10.711], [6.92, 3.867, 9.67], [4.401, 8.97, 15.908], [3.89, 1.062, 5.295], [5.192, 7.603, 6.083], [5.635, 1.756, 11.309], [0.967, 5.243, 10.201], [3.361, 5.522, 8.903], [1.869, 6.117, 9.149], [2.062, 2.992, 5.648], [9.553, 6.292, 6.057], [6.739, 4.906, 8.456], [4.602, 10.347, 6.092], [10.162, 10.208, 6.525], [0.714, 2.523, 7.835], [4.682, 3.587, 5.211], [3.867, 2.398, 7.553], [6.896, 5.919, 12.211], [2.576, 1.196, 12.139], [0.279, 1.008, 5.727], [8.823, 2.098, 9.094], [8.478, 8.631, 9.348], [3.622, 2.554, 5.934], [2.331, 7.656, 9.687], [5.097, 0.503, 12.28], [8.016, 6.982, 11.656], [6.201, 0.14, 6.26], [4.479, 6.776, 8.926], [1.234, 3.943, 14.048], [0.64, 1.697, 10.243], [4.22, 1.172, 8.579], [2.943, 0.932, 9.528], [7.399, 4.626, 5.323], [4.439, 8.884, 5.385], [8.222, 4.952, 7.77], [5.248, 6.187, 5.288], [5.37, 1.458, 9.692], [1.017, 6.368, 7.764], [5.783, 4.693, 5.706], [9.318, 7.638, 8.392], [9.446, 8.097, 19.681], [10.318, 4.925, 11.321], [3.29, 9.426, 13.574], [3.665, 0.446, 13.088], [1.335, 9.83, 10.954], [8.778, 4.847, 6.223], [7.996, 8.053, 12.881], [7.301, 9.563, 6.762], [8.658, 9.953, 5.984], [0.492, 4.347, 12.693], [6.3, 4.519, 14.606], [10.303, 7.266, 7.148], [7.282, 1.913, 11.31], [10.142, 0.188, 8.079], [4.367, 7.405, 7.453], [8.078, 2.909, 10.273], [7.586, 9.566, 8.365], [0.325, 8.695, 6.494], [10.347, 1.604, 8.846], [0.586, 2.57, 6.219], [9.48, 6.303, 11.491], [6.732, 8.081, 6.36], [9.361, 9.421, 10.429], [3.771, 7.715, 10.104], [8.763, 9.507, 21.775], [5.263, 6.785, 21.974], [1.764, 8.259, 23.36], [2.958, 2.754, 19.481], [3.505, 1.863, 23.784], [0.01, 0.422, 22.254], [5.256, 4.255, 21.777], [0.01, 5.671, 22.261], [9.229, 3.794, 10.967], [5.265, 8.258, 23.364], [3.406, 5.624, 20.096], [1.802, 10.035, 15.575], [7.011, 0.421, 22.261], [2.143, 7.606, 15.669], [7.009, 1.86, 23.789], [5.274, 1.431, 18.765], [0.013, 9.554, 23.727], [1.761, 6.784, 21.972], [4.887, 8.055, 19.229], [8.993, 6.214, 19.175], [1.76, 1.535, 21.968], [8.772, 5.582, 14.358], [8.757, 3.007, 23.365], [1.809, 0.992, 19.075], [4.288, 3.908, 16.04], [3.019, 1.415, 17.17], [2.905, 5.507, 15.831], [8.605, 3.719, 16.375], [1.758, 3.006, 23.361], [7.016, 9.554, 23.737], [0.536, 2.63, 19.33], [5.15, 6.307, 17.158], [3.513, 7.114, 23.784], [1.116, 2.386, 14.538], [2.787, 4.419, 13.992], [4.182, 2.968, 17.922], [6.649, 4.382, 16.654], [1.636, 4.386, 19.489], [0.01, 1.86, 23.785], [3.511, 5.671, 22.259], [8.762, 6.785, 21.973], [0.422, 8.756, 16.874], [9.753, 2.686, 17.705], [8.76, 1.538, 21.972], [9.608, 5.723, 16.176], [0.362, 5.987, 20.161], [3.515, 9.557, 23.735], [0.014, 7.112, 23.788], [9.859, 0.636, 12.307], [8.821, 9.996, 19.432], [5.268, 9.505, 21.779], [5.261, 1.534, 21.975], [7.126, 6.026, 20.044], [8.764, 8.258, 23.362], [7.01, 5.67, 22.262], [5.682, 4.24, 18.444], [3.375, 0.17, 20.108], [3.51, 0.421, 22.258], [7.001, 4.303, 23.738], [1.767, 9.506, 21.774], [9.45, 9.759, 17.565], [5.257, 3.009, 23.363], [1.652, 9.251, 18.48], [0.086, 0.217, 20.084], [5.224, 9.925, 19.602], [8.752, 4.257, 21.78], [7.015, 7.111, 23.789], [1.758, 4.256, 21.778], [5.212, 6.138, 19.318], [0.003, 4.303, 23.734], [3.506, 4.306, 23.735], [7.932, 5.946, 17.399], [4.99, 3.048, 12.017], [6.256, 2.342, 16.559], [6.814, 7.312, 15.05], [9.785, 7.765, 15.372], [5.249, 7.428, 15.795], [4.248, 6.5, 14.702], [0.606, 1.432, 16.947], [10.126, 4.621, 18.205], [7.135, 5.923, 13.947], [1.108, 8.119, 20.117], [9.208, 8.651, 13.993], [0.861, 4.9, 15.363], [0.002, 6.966, 17.602], [4.611, 3.352, 13.984], [6.586, 9.902, 17.847], [3.624, 1.384, 14.467], [8.861, 1.289, 13.647], [7.038, 0.016, 20.244], [1.994, 1.336, 15.719], [6.697, 1.129, 17.739], [8.717, 10.217, 14.576], [2.564, 4.686, 17.71], [8.276, 1.579, 18.457]]}, "structure_after_r2SCAN": {"cell_angstrom": [10.5, 10.5, 29.0], "elements": "O Si O O Si O O O Si O O O Si Si O O Si O O Si Si Si O O O O O O O Si Si O O Si O Si Si O Si O O O O O O O Si O O Si O Si O Si O Si O O O Si O O O Si O O Si Si O O O O O O Hf O O Hf O Hf O Hf O O Hf O O O O O O Hf O O Hf Hf O O Hf O Hf O O O O O O Hf Hf Hf O Hf O Hf Hf O Hf O O O O Hf O O O Hf Hf O O Hf O O O Hf O O Hf O O O Hf O O O O O O O Ge O O O Ge In Ge O O In O O Ge O Ge Ge O O O", "tags": "11101001111001111000000001101101110011010000100011111010011010010000101122212222121121212211212111112211211111222112112211221221122212111222122111111111111111111111111", "positions_angstrom": [[0.076, 8.744, 12.848], [10.407, 9.786, 11.62], [5.975, 6.197, 9.104], [5.727, 4.44, 7.299], [2.98, 9.047, 15.057], [9.86, 3.636, 5.899], [4.069, 10.345, 7.637], [7.522, 7.765, 10.28], [1.926, 0.853, 10.71], [6.926, 3.872, 9.668], [4.42, 9.142, 15.852], [3.89, 1.062, 5.295], [5.192, 7.603, 6.083], [5.655, 1.8, 11.282], [0.944, 5.278, 10.188], [3.353, 5.537, 8.91], [1.865, 6.137, 9.153], [2.062, 2.992, 5.648], [9.553, 6.292, 6.057], [6.739, 4.906, 8.456], [4.602, 10.347, 6.092], [10.162, 10.208, 6.525], [0.714, 2.523, 7.835], [4.682, 3.587, 5.211], [3.867, 2.398, 7.553], [6.886, 6.024, 12.205], [2.588, 1.286, 12.118], [0.279, 1.008, 5.727], [8.83, 2.114, 9.094], [8.492, 8.649, 9.339], [3.622, 2.554, 5.934], [2.336, 7.661, 9.728], [5.111, 0.557, 12.244], [8.004, 7.066, 11.632], [6.201, 0.14, 6.26], [4.479, 6.776, 8.926], [1.288, 4.075, 14.009], [0.649, 1.726, 10.231], [4.22, 1.172, 8.579], [2.95, 0.941, 9.525], [7.399, 4.626, 5.323], [4.439, 8.884, 5.385], [8.222, 4.952, 7.77], [5.248, 6.187, 5.288], [5.385, 1.475, 9.67], [1.017, 6.368, 7.764], [5.783, 4.693, 5.706], [9.318, 7.638, 8.392], [9.446, 8.299, 19.6], [10.297, 4.988, 11.312], [3.29, 9.531, 13.524], [3.69, 0.545, 13.061], [1.367, 9.872, 10.95], [8.778, 4.847, 6.223], [8.012, 8.167, 12.83], [7.301, 9.563, 6.762], [8.658, 9.953, 5.984], [0.489, 4.463, 12.685], [6.332, 4.664, 14.575], [10.303, 7.266, 7.148], [7.302, 1.933, 11.305], [10.142, 0.188, 8.079], [4.367, 7.405, 7.453], [8.093, 2.932, 10.276], [7.586, 9.566, 8.365], [0.325, 8.695, 6.494], [10.347, 1.604, 8.846], [0.586, 2.57, 6.219], [9.454, 6.365, 11.445], [6.732, 8.081, 6.36], [9.402, 9.424, 10.405], [3.785, 7.742, 10.085], [8.823, 9.749, 21.706], [5.324, 7.026, 21.905], [1.825, 8.5, 23.291], [3.018, 2.962, 19.415], [3.566, 2.104, 23.715], [0.07, 0.664, 22.185], [5.317, 4.496, 21.708], [0.071, 5.912, 22.192], [9.23, 3.829, 10.974], [5.326, 8.499, 23.295], [3.459, 5.842, 20.029], [1.832, 10.197, 15.523], [7.072, 0.662, 22.192], [2.171, 7.752, 15.641], [7.07, 2.102, 23.72], [5.339, 1.618, 18.681], [0.074, 9.795, 23.658], [1.822, 7.025, 21.903], [4.987, 8.246, 19.167], [9.042, 6.403, 19.13], [1.82, 1.776, 21.899], [8.795, 5.748, 14.344], [8.818, 3.248, 23.296], [1.875, 1.197, 19.018], [4.304, 4.042, 15.968], [3.104, 1.566, 17.124], [2.964, 5.665, 15.771], [8.697, 3.875, 16.338], [1.818, 3.248, 23.292], [7.077, 9.795, 23.668], [0.596, 2.83, 19.302], [5.138, 6.484, 17.096], [3.573, 7.356, 23.715], [1.193, 2.513, 14.477], [2.832, 4.559, 13.913], [4.238, 3.151, 17.864], [6.751, 4.529, 16.599], [1.702, 4.605, 19.433], [0.07, 2.101, 23.716], [3.572, 5.913, 22.19], [8.823, 7.026, 21.904], [0.459, 8.947, 16.829], [9.824, 2.866, 17.691], [8.821, 1.779, 21.902], [9.684, 5.895, 16.147], [0.417, 6.212, 20.101], [3.576, 9.798, 23.666], [0.075, 7.353, 23.719], [9.867, 0.675, 12.252], [8.862, 10.207, 19.374], [5.329, 9.746, 21.71], [5.322, 1.775, 21.906], [7.17, 6.222, 19.982], [8.825, 8.499, 23.292], [7.071, 5.911, 22.193], [5.749, 4.419, 18.365], [3.439, 0.376, 20.036], [3.571, 0.662, 22.189], [7.061, 4.544, 23.669], [1.828, 9.747, 21.705], [9.512, 9.975, 17.508], [5.318, 3.25, 23.294], [1.705, 9.472, 18.393], [0.146, 0.407, 20.016], [5.28, 10.122, 19.54], [8.812, 4.498, 21.711], [7.075, 7.352, 23.72], [1.818, 4.497, 21.709], [5.265, 6.323, 19.247], [0.063, 4.544, 23.665], [3.567, 4.547, 23.666], [7.989, 6.101, 17.344], [5.019, 3.106, 11.973], [6.337, 2.505, 16.464], [6.837, 7.477, 15.012], [9.809, 7.916, 15.348], [5.266, 7.602, 15.738], [4.283, 6.669, 14.628], [0.688, 1.646, 16.906], [10.18, 4.811, 18.177], [7.156, 6.075, 13.934], [1.124, 8.383, 20.053], [9.212, 8.754, 13.959], [0.914, 5.022, 15.324], [0.052, 7.155, 17.563], [4.651, 3.478, 13.936], [6.646, 10.072, 17.775], [3.677, 1.496, 14.427], [8.95, 1.385, 13.618], [7.086, 0.243, 20.174], [2.068, 1.489, 15.679], [6.754, 1.294, 17.653], [8.723, 10.326, 14.525], [2.615, 4.891, 17.65], [8.323, 1.766, 18.386]]}, "run_times": ["melt and quench of 2 cells with the learned potential PET-MAD, 64 runs (167 atoms): 2,345 to 8,513 s each on 4 vCPUs (AMD EPYC, Intel Xeon).", "r²SCAN relaxation, 126 runs (167 atoms): 116 to 744 s each on 16 vCPUs (AMD EPYC, Intel Xeon).", "HSE06 single point, 4 runs (167 atoms): 436 to 985 s each on 16 vCPUs (AMD EPYC, Intel Xeon).", "r²SCAN relaxation (167 atoms): 988 s on 16 vCPUs (Intel Xeon)."]}